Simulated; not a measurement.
{"formula": "SnP4O11", "space_group": "P-1", "property": "Bader charges", "method": {"name": "r²SCAN, with Bader's analysis of the density", "program": "our DFT code", "known_error": "In our tests on over 100 crystals, our DFT code's and VASP's mean charges of an element differed by 0.01 e in the median, and by about 0.3 e at most, in perchlorates, where our DFT code's match a calculation with all the electrons."}, "notes": ["Sites are numbered by element in the order of the structure's list, and are given only where an element's atoms differ by 0.05 e or more.", "A Bader charge is not an oxidation state: in a salt it's usually smaller, and in an alloy it also counts how the atoms share the space.", "Our own script averages the atoms' charges, and gives any maximum of the density on a bond between two like atoms of a non-metal or metalloid to those atoms.", "The values leave out spin–orbit coupling.", "The remaining notes are on the crystal's structure and ground state.", "The gap in r²SCAN is typically 20 to 30% too narrow, by our tests."], "caution": "The crystal's structure or ground state is in some doubt; see the notes after the results.", "values": {"mean_charges_e": {"Sn": 1.64, "P": 3.87, "O": -1.56}, "charges_of_unlike_sites_e": {"P1": 3.84, "P2": 3.91, "P3": 3.86, "P4": 3.86, "P5": 3.91, "P6": 3.86, "P7": 3.85, "P8": 3.86, "O1": -1.52, "O2": -1.53, "O3": -1.52, "O4": -1.61, "O5": -1.61, "O6": -1.59, "O7": -1.52, "O8": -1.6, "O9": -1.51, "O10": -1.53, "O11": -1.51, "O12": -1.59, "O13": -1.59, "O14": -1.53, "O15": -1.52, "O16": -1.6, "O17": -1.53, "O18": -1.6, "O19": -1.51, "O20": -1.6, "O21": -1.59, "O22": -1.5}, "mean_basin_volumes_Å3": {"Sn": 23.7, "P": 3.0, "O": 17.1}}, "structure": {"cell": {"a": 9.881, "b": 9.846, "c": 10.289, "alpha": 72.36, "beta": 72.14, "gamma": 87.72}, "sites": [["Sn", "2i", 0.2293, 0.2916, 0.5113], ["Sn", "2i", 0.2716, 0.7274, 1.0341], ["P", "2i", 0.0249, 0.4182, 0.2771], ["P", "2i", 0.0529, 0.2557, 0.0747], ["P", "2i", 0.0741, 0.9566, 0.2468], ["P", "2i", 0.2744, 0.674, 0.5462], ["P", "2i", 0.2846, 0.9725, 0.3986], ["P", "2i", 0.3547, 0.2719, 0.9267], ["P", "2i", 0.4403, 0.5637, 0.7485], ["P", "2i", 0.424, 0.0576, 0.7679], ["O", "2i", 0.0781, 0.7562, 0.9604], ["O", "2i", 0.0735, 0.1044, 0.6835], ["O", "2i", 0.0776, 0.3045, 0.3798], ["O", "2i", 0.0708, 0.1296, 0.2009], ["O", "2i", 0.1448, 0.6154, 0.6852], ["O", "2i", 0.0715, 0.3892, 0.1206], ["O", "2i", 0.0552, 0.5712, 0.2475], ["O", "2i", 0.1428, 0.9408, 0.3743], ["O", "2i", 0.2953, 0.1072, 0.4282], ["O", "2i", 0.1741, 0.9187, 0.125], ["O", "2i", 0.2691, 0.6495, 0.4155], ["O", "2i", 0.1874, 0.2677, 0.9395], ["O", "2i", 0.288, 0.8412, 0.5322], ["O", "2i", 0.3272, 0.6045, 0.8603], ["O", "2i", 0.3523, -0.0872, 0.8361], ["O", "2i", 0.4033, 0.6118, 0.5977], ["O", "2i", 0.3987, 0.1579, 0.6402], ["O", "2i", 0.4042, 0.9585, 0.2646], ["O", "2i", 0.407, 0.3972, 0.2888], ["O", "2i", 0.4053, 0.1303, 0.8932], ["O", "2i", 0.4199, 0.391, 0.7805], ["O", "2i", 0.3826, 0.2839, 0.0535]], "relaxed_in": "r²SCAN", "starting_structure": "a calculated one from the Materials Project"}, "ground_state": {"method": "r²SCAN", "program": "our DFT code", "energy_above_hull_meV_per_atom": 26, "magnetic_order": "none"}, "notes_on_the_results": {"notes": ["The remaining notes are on the crystal's structure and ground state.", "The crystal's relaxation moved far from the starting structure."]}, "run_times": {"this_property": ["Our DFT code, r²SCAN single point with Bader charges (64 atoms, 48 k-points): 34 s on 16 vCPUs (AMD EPYC)."]}}